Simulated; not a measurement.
{"formula": "Be2TeSe", "space_group": "I-42d", "property": "point defect", "of": {"defect": "Li on Be's site"}, "method": {"name": "DD-RSH-CAM supercell at one k-point, with the atoms held where r²SCAN left them after a search in PBEsol, and corrected for its size", "program": "VASP 6.6.1, with our DFT code for the band gap and the permittivities, and pydefect 0.10.1 for the correction", "known_error": "Four deep acceptors' levels were 0.4 to 1.2 eV deeper than measured."}, "notes": ["Charges from +1 to −1 were calculated, in a supercell of 48 atoms whose images lie 10.1 Å apart. There, at one mean-value k-point, away from Γ, VASP relaxed eight defect structures with PBEsol, and then, with r²SCAN, the best at each charge that the defect held. A relaxation stops, often at its first step in the second functional, once it is predicted to gain under 4 meV more in the first or 8 meV in the second, and that gain is counted. One that runs out of steps may have up to 50 meV left. The size correction (after Kumagai and Oba) uses a static permittivity of 8.0.", "The remaining notes are on the crystal's structure and ground state.", "The gap in r²SCAN is typically 20 to 30% too narrow, by our tests.", "With spin–orbit coupling a gap in r²SCAN is usually too narrow, so it needn't be nearer the real one than the gap without."], "caution": "Some of these results are doubtful; see the notes after them.", "structure": {"cell": {"a": 5.412, "c": 10.811}, "sites": [["Be", "8d", 0.2779, 0.25, 0.125], ["Te", "4a", 0, 0, 0], ["Se", "4b", 0, 0, 0.5]], "relaxed_in": "r²SCAN", "starting_structure": "a calculated one from the Alexandria database"}, "values": {"stable_charges": null, "transition_levels": null}, "ground_state": {"method": "r²SCAN", "program": "our DFT code", "energy_above_hull_meV_per_atom": 28, "magnetic_order": "none"}, "notes_on_the_results": {"notes": ["VASP then ran DD-RSH-CAM on two of the defect's structures and on the perfect cell, with the atoms held. Those are the states that were stable in r²SCAN or might become so, and the hybrid hasn't tested any other charge. The valence-band top is the perfect cell's highest level, moved by r²SCAN's step from its k-point to the true top, and the gap of 3.3 eV is DD-RSH-CAM's by our DFT code. These values leave out spin–orbit coupling, which narrows the ground state's gap by 0.19 eV. DD-RSH-CAM's share of exact exchange falls from 100% at short range to 16% at long range, which is the inverse of the crystal's electronic permittivity, and is half way between at 0.4 Å.", "Its levels in DD-RSH-CAM aren't settled, since at a charge of 0 a carrier has a wide orbital, which in so small a cell gains up to 0.3 eV too much by exchange with itself.", "Counting from the valence-band top, the study from r²SCAN's energies, in HSE06's gap of 3.0 eV, has (0/−1) at 0.49 eV. That puts (0/−1) 2.46 eV below HSE06's conduction-band bottom. That study's energy at a charge of 0 isn't plain r²SCAN's, whose self-interaction tends to spread a carrier. The trapped hole's energy is taken from its orbital, as calculated in the same structure without that carrier.", "These further numbers aren't settled. By DD-RSH-CAM's own states, at 0 and −1, (0/−1) lies 0.44 eV above the valence-band top. The energy of so spread a hole depends on the cell. At its one k-point, the perfect crystal's highest filled level lies 0.22 eV below the valence-band top, and the hole gains up to 0.29 eV by exchange with itself."]}, "run_times": {"this_property": ["Our DFT code, r²SCAN DFPT permittivity and Born charges with their ground state (8 atoms, 5×5×5 k-mesh, further k-points of its own for the field's response): 13 s on 16 vCPUs (AMD EPYC).", "Our DFT code, RPA@r²SCAN dielectric matrix at one q-point with its ground state (8 atoms, 4 k-points, 661 empty bands, 150 eV screening cutoff): 12 s on 16 vCPUs (AMD EPYC).", "Our DFT code, DD-RSH-CAM single point (8 atoms, 75 k-points): 25 s on 16 vCPUs (AMD EPYC).", "Our DFT code, DD-RSH-CAM's screened stand-in single point with band energies (8 atoms, 75 k-points, bands at 1 k-point): 36 s on 16 vCPUs (AMD EPYC).", "Our DFT code, r²SCAN single point (8 atoms, 75 k-points): 6 s on 4 vCPUs (Intel Xeon Platinum 8375C).", "Our DFT code, HSE06 single point with band energies (8 atoms, 75 k-points, bands at 1 k-point): 41 s on 16 vCPUs (AMD EPYC).", "Our DFT code, r²SCAN single point with band energies (8 atoms, 147 k-points, bands at 4 k-points): 9 s on 4 vCPUs (AMD EPYC).", "Our DFT code, r²SCAN DFPT Γ-point phonons, permittivity and Born charges with their ground state (8 atoms, 5×5×5 k-mesh, further k-points of its own for the field's response): 16 s on 16 vCPUs (AMD EPYC).", "pydefect, finite-size charge corrections, 12 runs: 2 to 4 s each on 4 vCPUs (AMD EPYC), summing to 30 s.", "Its runs, timed or not, include those on the perfect crystal, and the semilocal search for the defect's structures."]}}